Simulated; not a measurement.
{"material": "amorphous Zr₇₄Ir₂₆", "nominal_atomic_percent": {"Ir": 26.0, "Zr": 74.0}, "how_its_cells_were_made": "The learned potential PET-MAD-S 1.6 cooled 6 melts of about 100 atoms (starting temperature 2200 to 2400 K) at 17 to 19 K/ps, with its pressure corrected to DFT's, to 45% of their starting temperature, and then to 300 K in a few ps. VASP, in r²SCAN at one k-point, without spin, then relaxed each glass's atoms and volume at 0 K. So fast a quench leaves more disorder than a real glass has, and the composition may really crystallise or unmix.", "cell": "Number 4 of 6. One cell's values scatter about the glass's.", "atoms_in_the_cell": {"Ir": 26, "Zr": 74}, "structure": {"method": "A learned potential's quench, relaxed in r²SCAN by VASP.", "cubic_cell_side_angstrom": 12.808, "positions_angstrom": {"Ir": [[4.6, 11.68, 6.98], [2.97, 11.92, 11.41], [1.72, 0.32, 3.94], [6.73, 12.47, 12.53], [9.99, 9.48, 0.52], [6.5, 7.92, 6.62], [11.46, 5.16, 0.25], [5.23, 3.3, 10.22], [10.28, 1.18, 1.48], [11.25, 10.71, 5.21], [12.74, 7.54, 10.27], [11.81, 0.9, 11.74], [8.29, 11.65, 5.04], [2.15, 8.05, 6.76], [11.36, 5.88, 5.78], [5.4, 9.44, 2.55], [7.41, 5.87, 1.64], [2.51, 3.04, 0.49], [1.46, 1.37, 8.25], [2.57, 3.74, 6.57], [3.87, 5.76, 3.56], [8.56, 6.37, 9.76], [6.73, 7.28, 11.62], [0.71, 7.95, 2.81], [2.24, 7.41, 12.1], [8.28, 11.21, 10.03]], "Zr": [[6.05, 10.14, 5.22], [9.41, 12.34, 12.3], [0.86, 4.9, 11.44], [1.59, 1.35, 11.09], [1.25, 9.83, 11.14], [12.42, 7.75, 0.19], [9.26, 6.83, 12.73], [0.08, 2.79, 6.15], [6.96, 11.66, 2.39], [5.46, 3.42, 7.59], [4.71, 1.18, 2.42], [7.39, 9.73, 12.29], [9.84, 2.82, 11.65], [3.21, 8.31, 4.11], [10.08, 11.38, 2.85], [2.71, 3.85, 9.2], [1.91, 2.95, 3.13], [12.14, 11.3, 0.46], [7.96, 8.58, 2.35], [10.44, 4.14, 7.56], [4.94, 4.16, 1.67], [2.98, 1.01, 6.1], [7.08, 4.56, 11.96], [9.8, 0.81, 9.16], [5.06, 7.28, 1.07], [7.16, 1.28, 10.38], [3.77, 11.5, 3.52], [2.05, 5.82, 1.57], [2.31, 10.58, 5.87], [12.26, 12.02, 9.79], [9.29, 6.17, 4.06], [10.96, 8.53, 2.84], [2.51, 7.12, 9.38], [10.07, 10.65, 7.83], [0.46, 10.76, 3.37], [4.4, 0.97, 8.81], [4.46, 9.1, 7.88], [0.09, 9.3, 8.27], [4.43, 8.73, 11.15], [7.37, 1.94, 0.86], [4.5, 1.56, 12.22], [7.3, 12.31, 7.69], [0.3, 5.64, 7.85], [7.63, 5.55, 6.78], [9.44, 3.96, 1.71], [6.21, 6.9, 4.11], [1.93, 0.15, 1.18], [2.36, 11.46, 8.78], [10.3, 7.43, 7.89], [12.31, 2.63, 9.44], [10.24, 0.43, 6.08], [2.29, 9.4, 1.16], [5.42, 11.42, 10.2], [12.55, 8.25, 5.43], [1.58, 5.58, 4.93], [7.27, 3.92, 3.92], [4.5, 3.49, 4.77], [8.52, 1.25, 3.54], [10.33, 3.37, 4.49], [4.14, 6.13, 6.62], [12.03, 0.89, 3.54], [7.53, 8.79, 9.04], [8.96, 8.99, 5.41], [3.85, 5.11, 11.83], [8.12, 3.79, 9.23], [0.1, 12.38, 6.65], [4.57, 11.19, 0.55], [5.67, 6.09, 9.37], [12.51, 2.7, 0.8], [10.51, 9.28, 10.62], [12.11, 5.39, 2.87], [10.94, 5.58, 10.36], [8.1, 2.35, 6.54], [6.01, 0.54, 5.2]]}}, "density": {"method": "The volume that VASP's r²SCAN gave after the learned potential's quench.", "known_error": "Against 31 measured amorphous metals it was 3% high on average, and its root-mean-square error in a change was 9%.", "g_per_cm3": 9.28}, "resistivity": {"method": "Calculated by the Kubo–Greenwood formula, in r²SCAN without spin, by our plane-wave PAW DFT code, at 500 eV on a shifted 3×3×3 mesh. The formula's delta function is broadened to a half-width of 0.1 eV at 1/e of its height. The conductivity is averaged over the axes. The structure is VASP's relaxed one, with no thermal motion, so the temperature enters only by the Fermi function. Spin–orbit coupling, localisation beyond the cell, and a real sample's impurities, voids and surfaces are left out.", "known_error": "It narrowly missed our bar on 93 measured amorphous metals with under 40% of Mn, Fe and Co. It was about 10% low on average, and the root-mean-square error of the logarithm was 26% (32% among films), against 53% for one constant. By a split made afterwards, the 71 that are based on transition metals give 21% against 28%, with 83% of clearly different pairs in the right order, where our bar is 85%. All ten that measure over 300 µΩ cm came out at 0.4 to 0.7 of that. Only one of the 93 held nitrogen, and none was a boride or phosphide of an early transition metal.", "at_300_k_microohm_cm": 154.0, "at_other_broadenings_microohm_cm": {"0.05 eV": 148.0, "0.2 eV": 154.0, "0.4 eV": 148.0}, "notes_on_the_results": {"cautions": ["Among the checked alloys that were calculated at 100 to 200 µΩ cm, one constant did as well as this method (22%), so a small difference from another such alloy may not be real."]}}, "density_of_states": {"method": "Our sums over the same levels, in r²SCAN without spin, by our plane-wave PAW DFT code, each broadened by exp(−x²/s²) with s = 0.15 eV, and counting both spins.", "known_error": "It wasn't checked against measurements. A measured Sommerfeld coefficient is larger than the bare one, by the electrons' coupling to vibrations and spins.", "at_the_fermi_level_per_ev_and_atom": 0.98}, "run_times": ["r²SCAN ground state and Kubo–Greenwood sums in our DFT code (100 atoms): 392 s on 16 vCPUs (AMD EPYC)."]}